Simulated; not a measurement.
{"fragment": "CH2C(CH)CH2", "formula": "C4H5", "face": "CsCl-type RuSi(110)", "about": "Part of a network of reactions for the thermal atomic layer deposition of RuSi on itself. The slab was cut from the crystal at rev-vdW-DF2's lattice (a = 2.931 Å), and is 6.3 Å thick, with its lowest 50% of atoms held and Ru and Si outermost. In rev-vdW-DF2 it had the lowest surface energy of 8 endings of 5 low-index faces that aren't polar, each in its smallest cell, at chemical potentials midway between those of the film's equilibria with its two neighbouring solids. In rev-vdW-DF2's tests of this slab with Cl, CO and an adatom, a finer k-mesh than the energies' moved an energy of adsorption by up to 0.03 eV (1.5%), a wider cell (where the site was the same) by 0.02 eV (1.1%), and more held layers by 0.04 eV (2.2%), where the percentages are of those energies' mean size. The film is taken to be this form of the crystal, though it may grow in another, or be amorphous.", "method": "Plane-wave PAW DFT. rev-vdW-DF2 made the structures and vibrations, from starts that learned potentials proposed, and r²SCAN+rVV10, optB88-vdW and RPBE are single points on those structures. optB88-vdW is close kin to rev-vdW-DF2, so their agreement shows little, and RPBE has no dispersion, so it binds large fragments too weakly. A star marks what is adsorbed. Each fragment is alone in its cell on a clean face, where a film that grows is crowded and rough. Energies are electronic, with no zero-point energy unless they say so. The slab is Ru32Si32, with its lowest 32 atoms held, in a cell of 0.97 nm² by 22.5 Å, with a dipole correction. Its k-mesh is 2×2 shifted for structures and 3×3 for energies, which are extrapolated from a Gaussian smearing of 0.2 eV. Each energy had a search for lower electronic states. rev-vdW-DF2's also tested for a magnet, and the other methods have spin only where it found one. Free molecules and solids were relaxed in rev-vdW-DF2 too, in cells and meshes of their own, and each method has one cutoff for them and the slab. Atoms count as bonded within 1.22 times the sum of their covalent radii plus 0.1 Å, and hollows of different stacking aren't told apart. Wavenumbers are with the slab held still, so by the reduced mass the stretch of a bond to one of its atoms is too low, by up to about half where that atom is much the lighter.", "search": "The learned potential PET-MAD relaxed 112 starts, which were made by docking it at random sites. It then tried 64 changes to the lowest. Another learned potential relaxed 144 more starts. DFT relaxed 3 of the proposed structures.", "known_errors": ["Against 9 binding energies of H, O and small molecules on Ru, Rh and Ir, derived from measurements, the mean absolute error was 0.33 eV (29% of the mean size) in rev-vdW-DF2, 0.49 (43%) in r²SCAN+rVV10, 0.33 (29%) in optB88-vdW and 0.29 (25%) in RPBE. In rev-vdW-DF2, all of them were too strong. RPBE's error is mostly that of NH₃ and two alkanes, which it binds too weakly or not at all. In rev-vdW-DF2, 7 differences between them of over 0.2 eV (0.61 on average) were 25% off, and 100% had the right sign. So rev-vdW-DF2 missed our pass mark (0.2 eV and 25%, with differences under 50% off and 85% right in sign). Trends between faces are barely tested. No measured case had a halogen, a precursor or a large ligand, or was on Mo or a compound.", "A random 75 early fragments were searched again, about three times as hard and from another seed. In rev-vdW-DF2 that found a state over 0.1 eV lower (3% of a mean formation energy) in 6 of them, by at most 0.8 eV. The larger ones among them had had about 50 to 65 starts on PET-MAD, where later ones have 112."], "first_starts_that_became_something_else_on_PET-MAD": {"cyclo[C(CH)CH2CH2]*": 4, "cyclo[C(CH2)CH2CH]*": 3, "CH2CHCCH2*": 1}, "formation_energy_eV": {"reaction": "4 CH4(g) → CH2C(CH)CH2* + 5.5 H2(g)", "rev-vdW-DF2": 4.25, "r²SCAN+rVV10": 4.76, "optB88-vdW": 4.3, "RPBE": 5.79, "range": "1.54 eV, 32% of their mean size (0.51 eV without RPBE)", "signs": "agree"}, "in_rev-vdW-DF2": {"bonded": "C to 1 Ru and 1 Si; C to 1 Ru (×3)", "bonds_to_the_slab_Å": {"C1–Si(s)": [1.87], "C1–Ru(s)": [2.25], "C3–Ru(s)": [2.23], "C4–Ru(s)": [2.19], "C7–Ru(s)": [2.28]}, "own_bonds_Å": {"C1–H2": 1.1, "C1–C3": 1.44, "C3–C4": 1.47, "C4–H5": 1.1, "C4–H6": 1.1, "C3–C7": 1.43, "C7–H8": 1.09, "C7–H9": 1.09}, "bader_charge_e": -1.0, "bader_charges_e": {"C1": -0.82, "H2": 0.04, "C3": -0.05, "C4": -0.15, "H5": 0.01, "H6": 0.03, "C7": -0.14, "H8": 0.04, "H9": 0.05}, "work_function_eV": {"clean": 5.14, "with_it": 4.59}, "d_band_centre_of_the_bonded_atoms_when_clean_eV": -1.33, "largest_move_of_a_slab_atom_Å": 0.29, "wavenumbers_cm-1": "145 173 243 337 381 405 466 588 638 700 751 812 865 914 968 986 1031 1130 1301 1331 1424 1441 2989 3007 3018 3052 3107", "poses_and_their_eV_above_it_on_the_structures_mesh": [["C to 1 Ru and 1 Si; C to 1 Ru (×3)", 0.0], ["C to 2 Ru and 1 Si; C to 1 Ru (×2); C to 1 Si", 0.0]], "structure_Å": "C1 0.00 0.00 1.63; H2 -0.86 -0.41 2.17; C3 1.32 -0.38 2.08; C4 2.41 0.60 2.07; H5 3.34 0.21 2.49; H6 2.12 1.54 2.56; C7 1.46 -1.79 2.30; H8 2.44 -2.18 2.58; H9 0.61 -2.35 2.67; Si(s) -0.12 1.18 0.18; Ru(s) 0.93 -1.38 0.12; Ru(s) 2.57 1.01 -0.08"}, "run_times": ["a search for a fragment's poses with the learned potential PET-MAD (73 atoms): 241 s on 16 vCPUs (AMD EPYC).", "relaxations with a learned potential, and not DFT (73 atoms): 19 s on one shared H100.", "rev-vdW-DF2 relaxation of a slab, 4 runs (64 to 73 atoms): 22 to 82 s each on 16 vCPUs (AMD EPYC).", "rev-vdW-DF2 single point on a slab, with a search for lower electronic states, 4 runs (64 to 73 atoms): 13 to 185 s each on 16 vCPUs (AMD EPYC).", "r²SCAN+rVV10 single point on a slab, with a search for lower electronic states, 2 runs (64 to 73 atoms): 57 to 81 s each on 16 vCPUs (AMD EPYC).", "optB88-vdW single point on a slab, with a search for lower electronic states, 2 runs (64 to 73 atoms): 25 to 38 s each on 16 vCPUs (AMD EPYC).", "RPBE single point on a slab, with a search for lower electronic states, 2 runs (64 to 73 atoms): 15 to 32 s each on 16 vCPUs (AMD EPYC).", "rev-vdW-DF2 force constants of an adsorbate by finite differences in the DFT code, 2 runs (73 atoms): 192 to 237 s each on 16 vCPUs (AMD EPYC)."]}